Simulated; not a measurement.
{"formula": "Ge3TeSe2", "space_group": "P3m1", "property": "surface energy and band edges", "of": {"face": "(1 1 -2 0)", "termination": "Ge3TeSe2, with Ge3TeSe2 at 2.00 Å beneath it as cut"}, "method": {"name": "r²SCAN+rVV10 on a slab, with HSE06 for the band edges that are marked so", "program": "dft", "known_error": "In our tests on ten faces, ionisation energies were on average 0.4 eV off in HSE06 and 0.8 in r²SCAN, and up to 1.1 and 1.7 too low (MgO), and seven faces' affinities 0.3 and 0.4 eV off on average, and up to 0.9 and 1.2; the surface energy is untested."}, "notes": ["The slab is bare and stoichiometric. A learned potential (PET-OMat) chose its cut and starting positions, from which r²SCAN+rVV10 relaxed it, with its middle held. A reconstruction may have been missed.", "The remaining notes are on the crystal's structure and ground state.", "Without spin–orbit coupling, a narrow gap in r²SCAN+rVV10 of a compound of Sb, Te, Hg or Tl can be too wide as well as too narrow.", "With spin–orbit coupling a gap in r²SCAN+rVV10 is usually too narrow, so it needn't be nearer the real one than the gap without."], "caution": "Some of these results are doubtful; see the notes after them.", "structure": {"cell": {"a": 4.007, "c": 10.456}, "sites": [["Ge", "1a", 0, 0, 0], ["Ge", "1b", "1/3", "2/3", 0.323], ["Ge", "1c", "2/3", "1/3", 0.6801], ["Te", "1a", 0, 0, 0.4702], ["Se", "1b", "1/3", "2/3", 0.8038], ["Se", "1c", "2/3", "1/3", 0.1246]], "relaxed_in": "r²SCAN+rVV10", "starting_structure": "a calculated one from the Open Quantum Materials Database", "slab": {"atoms": 54, "thickness_A": 18.0, "surface_cell": {"a": 6.94, "b": 10.46, "gamma": 90.0}}}, "values": {"surface_energy_J_per_m2": 0.46, "ionisation_energy_eV": 4.7, "electron_affinity_eV": 4.17, "ionisation_energy_hse06_eV": 4.74, "electron_affinity_hse06_eV": 4.05, "gap_at_face_eV": 0.53, "tensile_surface_stress_averaged_over_directions_N_per_m": 0.4, "outer_atoms_move_out_from_slab_middle_A": {"Ge": -0.17, "Te": 0.14, "Se": -0.13}}, "ground_state": {"method": "r²SCAN+rVV10", "program": "dft", "energy_above_hull_meV_per_atom": 55, "magnetic_order": "none"}, "notes_on_the_results": {"notes": ["The surface energy isn't converged with thickness: a thinner slab gives 0.4 J/m².", "The surface stress isn't converged with thickness: a thinner slab gives 0.7 N/m.", "The cut breaks 8.3 Ge–Se (2.65 to 3.11 Å) and 5.5 Ge–Te (2.78 to 3.19 Å) bonds per nm², besides 2.8 Ge–Se (3.09 Å) contacts, for the two new faces together.", "The values leave out spin–orbit coupling, which takes the crystal's gap from 0.53 to 0.41 eV, and can move both band edges."]}, "run_times": {"this_property": ["The learned potential PET-OMat, first guess at the structure, which DFT may not use (6 atoms): 12 s on 4 vCPUs (Intel Xeon).", "The learned potential PET-OMat, screening and relaxations of candidate slabs, 6 runs (at most 128 atoms): from 22 s (1 face) to 2.7 min (13 faces) on 16 vCPUs, summing to 6.8 min.", "r²SCAN+rVV10 single point, 31 runs: from 8 s (6 atoms, 1,372 k-points) to 4.8 min (84 atoms, 35 k-points, cell with vacuum) on 16 vCPUs (AMD EPYC), summing to 42 min.", "r²SCAN+rVV10 single point, 4 runs: from 10 s (6 atoms, 196 k-points) to 18 s (6 atoms, 210 k-points) on 4 vCPUs (AMD EPYC), summing to 54 s.", "r²SCAN+rVV10 single point, 4 runs: from 31 s (12 atoms, 132 k-points) to 54 s (6 atoms, 255 k-points) on 4 vCPUs, summing to 2.8 min.", "r²SCAN+rVV10 relaxation in a fixed cell, 6 runs (cell with vacuum): from 53 s (36 atoms, 12 k-points, 6 steps) to 6.2 min (84 atoms, 9 k-points, 12 steps) on 16 vCPUs (AMD EPYC), summing to 16 min.", "r²SCAN+rVV10 single point with band energies, 3 runs (bands at 17 k-points, cell with vacuum): from 99 s (54 atoms, 15 k-points) to 5.7 min (84 atoms, 12 k-points) on 16 vCPUs (AMD EPYC), summing to 11 min.", "r²SCAN+rVV10 single point with band energies (6 atoms, 144 k-points, bands at 1 k-point): 7 s on 4 vCPUs (AMD EPYC).", "HSE06 single point with band energies, 2 runs (6 atoms, 144 k-points): 24 s (bands at 1 k-point) and 34 s (bands at 5 k-points) on 16 vCPUs (AMD EPYC).", "HSE06 single point, 3 runs (cell with vacuum): from 2.9 min (36 atoms, 6 k-points) to 3.4 min (60 atoms, 4 k-points) on 16 vCPUs (AMD EPYC), summing to 9.6 min.", "Together these used 23 vCPU-hours.", "These runs were for 11 cuts of its faces together."]}}